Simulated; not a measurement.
{"formula": "NdVO3", "space_group": "P-1", "property": "orbital make-up of the electronic states", "method": {"name": "r²SCAN+U (U = 1 eV on V), with Löwdin's projections of the states", "program": "our DFT code", "known_error": "In our tests on eleven compounds of Cr to Ni, VASP's U, which acts on other orbitals than our DFT code's, gave the d states 1 to 9 points more of the valence edge, in one made the lowest empty state another band's, and moved the d states' centre up by up to 0.4 eV and the anion's p down by up to 0.6 in the five where those were compared, while another choice of orbitals often changes a share by 10 to 60% of itself."}, "notes": ["Our DFT code projects the states on free atoms' orbitals, made orthogonal by Löwdin's method, and our own script averages over energy, so counts and shares are approximate.", "A shell's centre is the mean energy of the middle 80% of its filled states, over all its element's atoms, and its marks are the means around their 10% and 90% points. Its count includes its share of the bonds, so a formally empty shell has one too.", "What a shell has below the lowest energy that is counted, as in the 2s bands of N, O and F, is left out, so its count can be short.", "Energies are from the valence-band top, and states are counted down to −12 eV. A shell may have gaps between its marks, so its centre is a mean and needn't be a level. Weight in a distant band can pull a mark far out, and the centre too.", "The U lowers the filled states of the shell that it acts on and raises the empty ones, so these figures depend on its size.", "The shares of the highest filled and the lowest empty state are means over any states that are degenerate with them. Those within 0.3 eV can differ, since a flatter band nearby can outweigh that state.", "The rest of the states lies in shells that aren't named, such as most elements' outer s, or in no orbital, as between the atoms. Most metals' empty p shells aren't projected on, so their neighbours' counts and shares take in part of that weight.", "The d shell of Nd is wide enough to take in part of the neighbours' states, so its weight in the filled states can be too high.", "The remaining notes are on the crystal's structure and ground state.", "Nd is calculated as trivalent, with its 4f electrons held in the core, so their moment and levels are left out. Its PAW file is pslibrary's, regenerated with an added f projector that was set by agreement with VASP.", "In our tests on oxides, the gap in r²SCAN with a U missed measured ones by 0.5 eV on average, and was about as often too wide as too narrow.", "r²SCAN+U can choose the wrong magnetic order, or give one to a crystal that really has none.", "With a U, an order of the d orbitals can distort a crystal far more than it really does."], "caution": "The crystal's structure or ground state is in some doubt; see the notes after the results.", "values": {"filled_shells": {"Nd 5d": {"electrons_per_atom": 1.2, "centre_eV": -4.66, "lower_mark_eV": -6.0, "upper_mark_eV": -2.7}, "V 3d": {"electrons_per_atom": 3.1, "centre_eV": -2.48, "lower_mark_eV": -5.6, "upper_mark_eV": -0.1}, "O 2p": {"electrons_per_atom": 5.0, "centre_eV": -4.16, "lower_mark_eV": -5.8, "upper_mark_eV": -2.6}}, "shares_within_0.3_eV_of_the_valence_band_top_percent": {"V 3d": 75, "O 2p": 21, "Nd 5d": 2, "the rest": 1}, "shares_within_0.3_eV_of_the_conduction_band_bottom_percent": {"V 3d": 83, "O 2p": 12, "Nd 5d": 4, "the rest": 1}, "shares_of_the_highest_filled_state_percent": {"V 3d": 75, "O 2p": 23, "Nd 5d": 2, "the rest": 1}, "shares_of_the_lowest_empty_state_percent": {"V 3d": 87, "O 2p": 8, "Nd 5d": 4, "the rest": 1}}, "structure": {"cell": {"a": 5.445, "b": 5.587, "c": 7.827, "alpha": 89.75, "beta": 89.77, "gamma": 88.69}, "sites": [["Nd", "2i", 0.0072, 0.5504, 0.2501], ["Nd", "2i", 0.484, 0.0532, 0.2497], ["V", "1a", 0, 0, 0], ["V", "1b", 0, 0, 0.5], ["V", "1e", 0.5, 0.5, 0], ["V", "1h", 0.5, 0.5, 0.5], ["O", "2i", 0.0886, 0.023, 0.7545], ["O", "2i", 0.2009, 0.2878, 0.4537], ["O", "2i", 0.2104, 0.2978, 0.046], ["O", "2i", 0.2936, 0.792, 0.4543], ["O", "2i", 0.2941, 0.793, 0.0449], ["O", "2i", 0.4145, 0.5246, 0.7453]], "relaxed_in": "r²SCAN+U (U = 1 eV on V)", "starting_structure": "a calculated one from the Materials Project"}, "ground_state": {"method": "r²SCAN+U", "program": "our DFT code", "energy_above_hull_meV_per_atom": 0, "magnetic_order_without_4f_moments": "antiferromagnetic"}, "notes_on_the_results": {"notes": ["The remaining notes are on the crystal's structure and ground state.", "The crystal's structure is within 0.1 Å of space group P2_1/m.", "The crystal's relaxation began in space group Pnma with 20 atoms in the primitive cell, and didn't keep that symmetry.", "Against the structure on which the magnetic orders were first compared, the lowest one's relaxation strains the crystal by up to 2.0% and shifts atoms by up to 0.05 Å.", "The electrons with a U may settle in several states, and this is the lowest that a search found in this cell."]}, "run_times": {"this_property": ["Our DFT code, r²SCAN+U single point with density of states (40 atoms, 4×4×4 k-mesh, 392-point k-mesh for the density of states, spin-polarised): 4.6 min on 16 vCPUs (AMD EPYC)."]}}